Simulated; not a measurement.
{"formula": "Hf5TaFe4", "space_group": "P4/mmm", "property": "orbital make-up of the electronic states", "method": {"name": "r²SCAN, with Löwdin's projections of the states", "program": "our DFT code", "known_error": "In our tests on 61 crystals, our DFT code and VASP agreed within 0.05 eV on a centre and 1 point on a share nine times in ten, but another choice of orbitals often changes a share by 10 to 60% of itself, and typically moves a centre by 0.1 eV, or by 0.3 for an early metal's d and 0.7 for a metal's p."}, "notes": ["Our DFT code projects the states on free atoms' orbitals, made orthogonal by Löwdin's method, and our own script averages over energy, so counts and shares are approximate.", "A shell's centre is the mean energy of the middle 80% of its filled states, over all its element's atoms, and its marks are the means around their 10% and 90% points. Its count includes its share of the bonds, so a formally empty shell has one too.", "Energies are from the Fermi level, and states are counted down to −12 eV, or −17 for Hf 5d and Ta 5d. A shell may have gaps between its marks, so its centre is a mean and needn't be a level. Weight in a distant band can pull a mark far out, and the centre too.", "Densities of states are of both spins, and are converged to about 5%, except beside narrow peaks and in dips. Those at the Fermi level are averaged over about 0.1 eV, so beside a steep edge they take in its tail.", "The rest of the states lies in shells that aren't named, such as most elements' outer s, or in no orbital, as between the atoms. Most metals' empty p shells aren't projected on, so their neighbours' counts and shares take in part of that weight.", "These states are calculated without spin–orbit coupling, which would split Hf 5d and Ta 5d.", "The remaining notes are on the crystal's structure and ground state.", "r²SCAN puts the magnetic metals Cr, Fe and Co too low in energy beside many of their compounds, so one that has been made can seem unstable, most of all where that element is among its competing phases.", "r²SCAN can give a metal moments that are too large, or that the real one lacks, and can choose the wrong order."], "values": {"filled_shells": {"Hf 5d": {"electrons_per_atom": 3.1, "centre_eV": -2.21, "lower_mark_eV": -4.0, "upper_mark_eV": -0.7}, "Ta 5d": {"electrons_per_atom": 4.0, "centre_eV": -1.67, "lower_mark_eV": -3.6, "upper_mark_eV": -0.4}, "Fe 3d": {"electrons_per_atom": 6.9, "centre_eV": -1.55, "lower_mark_eV": -3.0, "upper_mark_eV": -0.6}}, "states_at_the_fermi_level_per_eV_per_atom": 0.51, "mean_states_per_eV_per_atom_in_ranges_from_the_fermi_level": {"−1.5 to 0 eV": 1.58, "−0.3 to 0 eV": 0.56, "0 to 0.3 eV": 0.52, "0 to 1.5 eV": 0.7}, "shares_at_the_fermi_level_percent": {"Hf 5d": 37, "Fe 3d": 29, "Ta 5d": 17, "the rest": 17}, "states_at_the_fermi_level_per_eV_per_atom_of_its_element": {"Hf 5d": 0.38, "Ta 5d": 0.87, "Fe 3d": 0.38}}, "structure": {"cell": {"a": 3.156, "c": 16.457}, "sites": [["Hf", "1a", 0, 0, 0], ["Hf", "2g", 0, 0, 0.1886], ["Hf", "2g", 0, 0, 0.3771], ["Ta", "1d", 0.5, 0.5, 0.5], ["Fe", "2h", 0.5, 0.5, 0.0948], ["Fe", "2h", 0.5, 0.5, 0.2847]], "relaxed_in": "r²SCAN", "starting_structure": "a calculated one from the Alexandria database"}, "ground_state": {"method": "r²SCAN", "program": "our DFT code", "energy_above_hull_meV_per_atom": 84, "magnetic_order": "antiferromagnetic"}, "notes_on_the_results": {"notes": ["Within 1.5 eV of the Fermi level the density of states, per eV and atom and averaged over about 0.1 eV, is highest (2.59) at −1.25 eV. It stays above half of that from −2.03 to −0.48 eV, which reaches beyond those 1.5 eV. Within 1.5 eV of the Fermi level it is lowest (0.51) at the Fermi level."]}, "run_times": {"this_property": ["Our DFT code, r²SCAN single point with density of states (20 atoms, 363 k-points, 1,323-point k-mesh for the density of states, spin-polarised): 6.8 min on 16 vCPUs (Intel Xeon)."]}}